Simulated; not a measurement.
{"formula": "CdAlAsSe", "space_group": "R3m", "property": "point defect", "of": {"defect": "C on As's site"}, "method": {"name": "r²SCAN+rVV10 supercell at one k-point, searched from several starting structures in PBEsol, corrected for its size, and set against HSE06's band edges", "program": "VASP 6.6.1, with our DFT code for the band edges and the permittivity, and pydefect 0.10.1 for the correction", "known_error": "Twenty-four acceptors' levels were 0.26 eV from measured ones on average, and mostly too deep; formation energies were 0.5 eV off for Schottky and Frenkel pairs, nearly all in halides, and a like calculation of neutral oxygen vacancies was 0.8 eV off."}, "notes": ["Charges from +1 to −1 were calculated, in a supercell of 48 atoms whose images lie 11.0 Å apart. There, at one mean-value k-point, away from Γ, VASP relaxed six defect structures with PBEsol, and then, with r²SCAN+rVV10, the best at each charge that the defect held. A relaxation stops, often at its first step in the second functional, once it is predicted to gain under 4 meV more in the first or 8 meV in the second, and that gain is counted. One that runs out of steps may have up to 50 meV left. The size correction (after Kumagai and Oba) uses a static permittivity of 10.0 to 10.5 by axis.", "Only the nearest neighbours are listed, so longer bonds may be left out.", "The remaining notes are on the crystal's structure and ground state.", "The gap in r²SCAN+rVV10 is typically 20 to 30% too narrow, by our tests."], "values": {"host_band_gap_eV": 2.01, "stable_charges": [0, -1], "transition_levels": [{"charges": "0/-1", "above_valence_band_eV": 0.07, "below_conduction_band_eV": 1.93, "kind": "shallow acceptor"}], "formation_energy_with_fermi_level_at_valence_band_top_eV": {"0": 2.94, "-1": 3.02}, "formation_energy_with_fermi_level_in_mid_gap_eV": 2.01, "growth_for_these_energies": {"favours_the_defect": "most", "chemical_potentials_from_elements_at_0_K_eV": {"C": 0.0, "As": -0.78}, "in_equilibrium_with": ["the phases into which the crystal would decompose, in its place", "elemental C", "elemental Cd", "solid AlAs from the Materials Project", "solid CdAl₂Se₄ from the Materials Project"]}}, "structure": {"cell": {"a": 4.104, "c": 20.663}, "sites": [["Cd", "3a", 0, 0, 0], ["Al", "3a", 0, 0, 0.4935], ["As", "3a", 0, 0, 0.1254], ["Se", "3a", 0, 0, 0.6105]], "relaxed_in": "r²SCAN+rVV10", "starting_structure": "a calculated one, made by putting other elements into a structure from the Materials Project or the Crystallography Open Database and relaxing it with the learned potential PET-OMat"}, "ground_state": {"method": "r²SCAN+rVV10", "program": "our DFT code", "energy_above_hull_meV_per_atom": 11, "magnetic_order": "none"}, "notes_on_the_results": {"notes": ["Aligned by the mean electrostatic potential, HSE06's valence-band top lies 0.24 eV below r²SCAN+rVV10's, and its conduction-band bottom 0.14 eV above r²SCAN+rVV10's, whose gap is 1.62 eV with the supercell's settings. Unless it is said below, a deep level stays put while those edges move, so its depth changes by that edge's shift.", "The level (0/−1) is shallow: no deeper state of its hole was found by a search that began in PBEsol, and a hydrogen-like model with a calculated band mass of 0.54 free-electron masses binds it by roughly 0.071 eV.", "At a charge of −1, it has 3 Al at 2.01 Å and 1 Cd at 2.24 Å, where As had 3 Al at 2.48 Å and 1 Cd at 2.59 Å.", "These energies put the crystal 11 meV per atom above its competing phases of other formulas, which is within the functional's error, so it is taken as level with them, which narrows the chemical potentials' range or fixes them."]}, "run_times": {"this_property": ["Our DFT code, r²SCAN single point, 2 runs (4 atoms): 6 s (108 k-points) and 7 s (400 k-points) on 4 vCPUs (Intel Xeon 6975P-C).", "Our DFT code, r²SCAN single point with band energies, 3 runs (4 atoms): from 4 s (108 k-points, bands at 3 k-points) to 10 s (108 k-points, bands at 68 k-points) on 4 vCPUs, summing to 21 s.", "Our DFT code, HSE06 single point (4 atoms, 108 k-points): 13 s on 16 vCPUs (AMD EPYC).", "Our DFT code, r²SCAN DFPT Γ-point phonons, permittivity and Born charges with their ground state (4 atoms, 196 k-points, 9×9×9 k-mesh for the density and further k-points of its own for the field's response): 78 s on 4 vCPUs (AMD EPYC).", "pydefect, finite-size charge corrections, 5 runs: 2 to 3 s each on 4 vCPUs (AMD EPYC), summing to 14 s.", "Its runs, timed or not, include those on the perfect crystal, and any on an element, but not those behind its hull of competing phases."]}}